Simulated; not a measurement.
{"fragment": "SiH2OC(CH3)(CHC(CH3)(O))", "formula": "SiC5H9O2", "face": "Rh(111)", "about": "Part of a network of reactions for the thermal atomic layer deposition of Rh on itself. The slab was cut from the crystal at rev-vdW-DF2's lattice (a = 3.811 Å), and is 6.6 Å thick, with its lowest 50% of atoms held. In rev-vdW-DF2's tests of this slab with Cl, CO and an adatom, a finer k-mesh than the energies' moved an energy of adsorption by up to 0.01 eV (0.6%), a wider cell (where the site was the same) by 0.04 eV (2.1%), and more held layers by 0.06 eV (3.0%), where the percentages are of those energies' mean size. The clean slab has no moment in rev-vdW-DF2, but r²SCAN+rVV10 has a magnetic state that is 3 meV an atom lower, which isn't used.", "method": "Plane-wave PAW DFT. rev-vdW-DF2 made the structures and vibrations, from starts that learned potentials proposed, and r²SCAN+rVV10, optB88-vdW and RPBE are single points on those structures. optB88-vdW is close kin to rev-vdW-DF2, so their agreement shows little, and RPBE has no dispersion, so it binds large fragments too weakly. A star marks what is adsorbed. Each fragment is alone in its cell on a clean face, where a film that grows is crowded and rough. Energies are electronic, with no zero-point energy unless they say so. The slab is Rh64, with its lowest 32 atoms held, in a cell of 1.01 nm² by 25 Å, with a dipole correction. Its k-mesh is 2×2 shifted for structures and 3×3 shifted for energies, which are extrapolated from a Gaussian smearing of 0.2 eV. Each energy had a search for lower electronic states. rev-vdW-DF2's also tested for a magnet, and the other methods have spin only where it found one. Free molecules and solids were relaxed in rev-vdW-DF2 too, in cells and meshes of their own, and each method has one cutoff for them and the slab. Atoms count as bonded within 1.22 times the sum of their covalent radii plus 0.1 Å, and hollows of different stacking aren't told apart. Wavenumbers are with the slab held still, so by the reduced mass the stretch of a bond to one of its atoms is too low, by up to about half where that atom is much the lighter.", "search": "The learned potential PET-MAD relaxed 112 starts, which were made by docking it at random sites. It then tried 96 changes to the lowest. Another learned potential relaxed 144 more starts. DFT relaxed 6 of the proposed structures.", "known_errors": ["Against 9 binding energies of H, O and small molecules on Ru, Rh and Ir, derived from measurements, the mean absolute error was 0.33 eV (29% of the mean size) in rev-vdW-DF2, 0.49 (43%) in r²SCAN+rVV10, 0.33 (29%) in optB88-vdW and 0.29 (25%) in RPBE. In rev-vdW-DF2, all of them were too strong. RPBE's error is mostly that of NH₃ and two alkanes, which it binds too weakly or not at all. In rev-vdW-DF2, 7 differences between them of over 0.2 eV (0.61 on average) were 25% off, and 100% had the right sign. So rev-vdW-DF2 missed our pass mark (0.2 eV and 25%, with differences under 50% off and 85% right in sign). Trends between faces are barely tested. No measured case had a halogen, a precursor or a large ligand, or was on Mo or a compound.", "A random 75 early fragments were searched again, about three times as hard and from another seed. In rev-vdW-DF2 that found a state over 0.1 eV lower (3% of a mean formation energy) in 6 of them, by at most 0.8 eV. The larger ones among them had had about 50 to 65 starts on PET-MAD, where later ones have 112."], "first_starts_that_became_something_else_on_PET-MAD": {"SiHOC(CH3)(CHC(CH3)(O))* + H*": 76, "cyclo[C(CH3)(CHC(CH3)(O))OSiH2]*": 13, "cyclo[C(CH3)CHC(CH3)OSiHO]* + H*": 11, "SiOC(CH3)(CHC(CH3)(O))* + 2 H*": 3, "others": 1}, "outcome": "No minimum was found in which it stays whole. In rev-vdW-DF2 the lowest of its starts relaxed to cyclo[C(CH3)CHC(CH3)OSiO]* + 2 H*.", "run_times": ["a search for a fragment's poses with the learned potential PET-MAD (81 atoms): 799 s on 16 vCPUs (AMD EPYC).", "relaxations with a learned potential, and not DFT (81 atoms): 31 s on one shared H100.", "rev-vdW-DF2 relaxation of a slab, 7 runs (64 to 81 atoms): 27 to 336 s each on 16 vCPUs (AMD EPYC).", "rev-vdW-DF2 single point on a slab, with a search for lower electronic states, 2 runs (64 atoms): 18 to 247 s each on 16 vCPUs (AMD EPYC).", "r²SCAN+rVV10 single point on a slab, with a search for lower electronic states (64 atoms): 101 s on 16 vCPUs (AMD EPYC).", "optB88-vdW single point on a slab, with a search for lower electronic states (64 atoms): 40 s on 16 vCPUs (AMD EPYC).", "RPBE single point on a slab, with a search for lower electronic states (64 atoms): 29 s on 16 vCPUs (AMD EPYC)."]}